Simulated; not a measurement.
{"material": "bilayer Lu₂CCl₂", "family": "bilayers of layered halides, oxides and other crystals", "design": {"layer": "Lu2CCl2"}, "joint": "bilayer Lu₂CCl₂", "method": "Two layers in vacuum, at 0 K, with their atoms and lattice relaxed in r²SCAN+rVV10 (PAW, 500 eV, and 700 eV for the lattice). They are also pressed up to 1.2 Å closer and relaxed again, and the lower minimum is kept. Stiffnesses are those between the layers' centres of mass, with each plane of atoms free to move as a whole, and that for shear is the mean of two directions. The parted layers keep the joint's lattice. Where a crystal has two unlike gaps that alternate, only one is calculated. Band gaps are found on a k-mesh, where any spin–orbit shift is r²SCAN's, and any shift to HSE06 is interpolated from a mesh that may be coarser. Energies and forces have no spin–orbit coupling or dipole correction. No other stacking, magnetic order or charge-density wave is sought.", "check_against_measurements": {"summary": "The gap was compared with those of 43 bulk crystals (Crystallography Open Database), 36 of them with halogens outermost. On the 40 that gave a value it was 0.02 Å too wide on average, and 0.11 Å off in a change between two of them, against 1.0 Å for predicting none. Only three had gaps under 2 Å, which came out about 0.16 Å too narrow, and without them the error is 0.09 Å against 0.46. All but one had at most 8 atoms in a layer's cell, as only half of the list does. The comparison leaves out hydroxides, which are unchecked, and five layers with pnictogens outermost that had been compared earlier, one of which was 1.1 Å wider than its bulk crystal. The stiffnesses were compared with 13 crystals' each, nearly all from a bulk crystal's elastic constants or vibrations, which needn't be a bilayer's. A change in the shear stiffness was off by a factor of 2.3, against 2.7 for predicting none, and one in the normal stiffness by a factor of 2.6, which is no better than predicting none. Without that same pnictogen the factors are 1.5 and 1.9. The work of separation is unchecked.", "properties": {"gap between the layers": {"bar": "met", "least_change_taken_as_resolved": "0.35 Å"}}, "failed": {"normal stiffness": "an error in a change of 0.96 in the logarithm, against a bar of 0.25 and 0.88 for predicting no change"}}, "start": "The layers began as they lie in a library's structure of the crystal, in space group 166, which a learned potential had relaxed. Their gap began at 3.25 Å. Once relaxed, they were pressed 1.2 Å closer and relaxed again, which led to the same energy, within 0.002 J/m².", "spins": "The calculation has no spin polarisation, since parallel spins didn't lower the energy of one layer, as it began, by over 5 meV a cell.", "k_mesh": [17, 17], "values": {"normal_stiffness_GPa_per_nm": 49.6, "breathing_mode_per_cm": 20.7, "breathing_mode_share_of_rigid_motion": 1.0, "shear_stiffness_GPa_per_nm": 11.8, "shear_modes_per_cm": [10.1, 10.1], "gap_between_outermost_nuclei_angstrom": 3.022, "nearest_atoms": "Cl–Cl", "nearest_distance_angstrom": 3.66, "work_of_separation_J_per_m2": 0.24, "rigid_pull_angstrom_and_J_per_m2": [[-0.3555, 0.0523], [-0.1755, 0.0103], [0.0045, 0.0], [0.1845, 0.0075], [0.3645, 0.024], [0.5445, 0.0442], [0.7245, 0.0649], [0.9045, 0.0846], [1.0845, 0.1024]], "one_layer_as_it_lies_in_the_joint": {"method": "HSE06 plus r²SCAN's spin–orbit shift", "band_gap_eV": 1.72}, "bilayer": {"method": "HSE06 plus r²SCAN's spin–orbit shift", "band_gap_eV": 1.71}}, "structure_before_relaxing": {"lattice_angstrom": [[3.6235, 0.0, 0.0], [-1.8117, 3.138, 0.0], [0.0, 0.0, 30.24]], "symbols": ["Lu", "C", "Lu", "Cl", "Cl", "Lu", "C", "Lu", "Cl", "Cl"], "positions_angstrom": [[0.0, 0.0, 11.781], [1.812, 1.046, 10.498], [0.0, 2.092, 9.216], [0.0, 2.092, 13.493], [0.0, 0.0, 7.503], [1.812, 1.046, 21.024], [0.0, 2.092, 19.742], [0.0, 0.0, 18.459], [0.0, 0.0, 22.737], [1.812, 1.046, 16.747]], "layer": [0, 0, 0, 0, 0, 1, 1, 1, 1, 1]}, "structure": {"lattice_angstrom": [[3.5767, 0.0, 0.0], [-1.7884, 3.0975, 0.0], [0.0, 0.0, 29.16]], "symbols": ["Lu", "C", "Lu", "Cl", "Cl", "Lu", "C", "Lu", "Cl", "Cl"], "positions_angstrom": [[0.0, 0.0, 11.345], [1.788, 1.033, 10.055], [0.0, 2.065, 8.765], [0.0, 2.065, 13.067], [0.0, 0.0, 7.042], [1.788, 1.033, 20.39], [0.0, 2.065, 19.1], [0.0, 0.0, 17.81], [0.0, 0.0, 22.113], [1.788, 1.033, 16.089]], "layer": [0, 0, 0, 0, 0, 1, 1, 1, 1, 1]}, "run_times": ["r²SCAN+rVV10 single points (5 atoms): 11 s on 4 vCPUs (AMD EPYC).", "r²SCAN+rVV10 single points (5 atoms): 10 s on 16 vCPUs (Intel Xeon).", "r²SCAN+rVV10 relaxation of the lattice in the DFT code, 2 runs (10 atoms): 43 to 165 s each on 16 vCPUs (AMD EPYC).", "r²SCAN+rVV10 relaxation (10 atoms): 14 s on 16 vCPUs (Intel Xeon).", "r²SCAN+rVV10 relaxation, 2 runs (5 atoms): 39 to 41 s each on 4 vCPUs (AMD EPYC).", "r²SCAN+rVV10 single points, 6 runs (10 atoms): 141 to 419 s each on 16 vCPUs (AMD EPYC, Intel Xeon).", "r²SCAN+rVV10 band edges, 4 runs (5 to 10 atoms): 6 to 17 s each on 16 vCPUs (AMD EPYC).", "r²SCAN spin–orbit band edges, 2 runs (5 to 10 atoms): 31 to 56 s each on 16 vCPUs (AMD EPYC).", "HSE06 band edges, 2 runs (5 to 10 atoms): 25 to 48 s each on 16 vCPUs (AMD EPYC)."]}